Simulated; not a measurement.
{"formula": "PtSi3P2", "space_group": "P1", "property": "self-trapping of a carrier as a small polaron", "of": {"carrier": "electron"}, "method": {"name": "r²SCAN supercell at one k-point, searched from several distortions in PBEsol, with the carrier's self-interaction avoided by taking its energy from an orbital of the distorted, neutral cell and its forces from a run with a twentieth of it", "program": "VASP 6.6.1, with our DFT code for the permittivities", "known_error": "In 34 cases in oxides and halides, of which only three were free holes, it agreed with measurement on whether a carrier traps itself."}, "notes": ["A starting distortion around a single atom was calculated for Pt, and for no other element.", "Only a few of the crystal's bonds and sites were distorted, so a trap elsewhere isn't ruled out.", "The values leave out spin–orbit coupling."], "values": {"trapping_energy_eV": 0.0}, "structure": {"cell": {"a": 4.868, "b": 5.502, "c": 8.104, "alpha": 91.51, "beta": 93.48, "gamma": 108.03}, "sites": [["Pt", "1a", 0, 0, 0], ["Pt", "1a", 0.1471, 0.283, 0.442], ["Si", "1a", 0.2045, 0.7375, 0.8379], ["Si", "1a", 0.3245, 0.0389, 0.2457], ["Si", "1a", 0.5012, 0.3092, 0.6743], ["Si", "1a", 0.7083, 0.6155, 0.1107], ["Si", "1a", 0.8134, 0.2471, 0.1961], ["Si", "1a", 0.8156, 0.8932, 0.5152], ["P", "1a", 0.339, 0.403, 0.9203], ["P", "1a", 0.4431, 0.682, 0.3273], ["P", "1a", 0.6423, 0.9778, 0.7593], ["P", "1a", 0.9427, 0.5554, 0.6046]], "relaxed_in": "r²SCAN", "starting_structure": "a calculated one from the Materials Project"}, "ground_state": {"method": "r²SCAN", "program": "our DFT code", "energy_above_hull_meV_per_atom": 0, "magnetic_order": "none"}, "notes_on_the_results": {"notes": ["The supercell has 48 atoms, and its images lie 9.7 Å apart. In that cell, at one mean-value k-point, away from Γ, VASP relaxed three starting distortions with PBEsol, in which none bound the electron, and then the likeliest of them with r²SCAN. In r²SCAN, at that k-point, the undistorted cell's lowest empty orbital is 49% on Pt, 33% on Si and 19% on P, counting only what lies within spheres about the atoms, which would miss much of it if it is s-like.", "No self-trapped electron was found. From the likeliest starting structure it spread too far to count as localised in both functionals, even when the forces that it exerts on the atoms were artificially increased. So the trapping energy is given as 0. A large polaron, wider than the cell, isn't ruled out.", "The remaining notes are on the crystal's structure and ground state.", "At its size, the gap in r²SCAN is typically 20 to 40% too narrow, by our tests, and can be under half the real one."]}, "run_times": {"this_property": ["Our DFT code, r²SCAN single point (12 atoms, 48 k-points): 16 s on 4 vCPUs (AMD EPYC).", "Our DFT code, r²SCAN DFPT Γ-point phonons, permittivity and Born charges with their ground state (12 atoms, 120 k-points, further k-points of its own for the field's response): 2.0 min on 16 vCPUs (AMD EPYC)."]}}